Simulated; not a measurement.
{"formula": "MgRuGa2", "space_group": "P2_1/c", "property": "electric field gradients and quadrupole couplings", "method": {"name": "r²SCAN", "program": "dft", "known_error": "In our tests on 74 crystals, 83 quadrupole couplings of various elements lay typically 10% from the measured ones, and within 25% four times in five, though small ones can be far off."}, "notes": ["The gradients are for atoms at rest. Vzz is the tensor's principal value of largest size. A coupling is the size of eQVzz/h, for the isotope's tabulated quadrupole moment Q (Stone, IAEA, INDC(NDS)-0833, 2021). A site's number counts its element's sites in the structure's order."], "caution": "Some of these results are doubtful; see the notes after them.", "structure": {"cell": {"a": 5.272, "b": 7.419, "c": 8.318, "beta": 125.97}, "sites": [["Mg", "4e", 0.1859, 0.0463, 0.3004], ["Ru", "4e", 0.3017, 0.1037, 0.6948], ["Ga", "4e", 0.2115, 0.7201, 0.0823], ["Ga", "4e", 0.3894, 0.1409, 0.0274]], "relaxed_in": "r²SCAN", "starting_structure": "a guess, made by putting other elements into another crystal's structure, and relaxing or resizing it with learned potentials"}, "values": {"sites": {"Mg": {"Vzz_1e21_V_per_m2": -1.55, "asymmetry": 0.73, "isotope": "25Mg", "quadrupole_coupling_size_MHz": 7.46, "highest_NQR_line_MHz": 2.06}, "Ru": {"Vzz_1e21_V_per_m2": -5.29, "asymmetry": 0.08, "isotope": "101Ru", "quadrupole_coupling_size_MHz": 58.8, "highest_NQR_line_MHz": 17.6}, "Ga1": {"Vzz_1e21_V_per_m2": -13.5, "asymmetry": 0.97, "Vzz_axis": "towards a neighbouring Ru", "isotope": "69Ga", "quadrupole_coupling_size_MHz": 55.7, "highest_NQR_line_MHz": 31.9}, "Ga2": {"Vzz_1e21_V_per_m2": 15.0, "asymmetry": 0.42, "Vzz_axis": "at 84° to its shortest bond (to Ru)", "isotope": "69Ga", "quadrupole_coupling_size_MHz": 62.0, "highest_NQR_line_MHz": 31.9}}}, "ground_state": {"method": "r²SCAN", "program": "dft", "energy_above_hull_meV_per_atom": 0, "magnetic_order": "none"}, "notes_on_the_results": {"notes": ["By Löwdin's projections, Ga1's p orbital along the axis of Vzz holds 0.90 electrons, and the two across it 0.73 each on average; Ga2's p orbital along the axis of Vzz holds 0.65 electrons, and the two across it 0.88 each on average. These counts move charge from anions to cations, so they compare only between sites with like neighbours, and to about 0.03 electron. In our tests such counts followed large changes of a gradient, but not always those of about 10%.", "At Mg and Ru, a coarser mesh of k-points may change the gradient by up to a quarter, or by 0.04 × 10²¹ V/m² where it is small.", "Where the asymmetry is near 1, Vzz's sign and axis say little."]}, "run_times": {"this_property": ["r²SCAN single point with electric field gradients, 2 runs (16 atoms): 21 s (350 k-points) and 38 s (720 k-points) on 16 vCPUs (AMD EPYC).", "r²SCAN single point (16 atoms, 350 k-points): 26 s on 16 vCPUs (AMD EPYC).", "Together these used 23 vCPU-minutes."]}}